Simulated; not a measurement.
{"formula": "Ti2AgAu", "space_group": "P4mm", "property": "plasma frequency and Fermi velocity", "method": {"name": "r²SCAN", "program": "The DFT code and BoltzTraP2 26.3.1", "known_error": "In our tests on 28 metals, its plasma frequencies missed the measured ones by 13% in the median and were mostly too high, most of all in the magnets Fe and FeSn, at 1.7 and 2.6 times the measured."}, "notes": ["BoltzTraP2 interpolated the bands from 288 irreducible k-points. The sums over the Fermi surface are at 300 K, without spin–orbit coupling. The plasma frequency is Drude's, unscreened. All electrons are taken to have one mean free path λ, which isn't calculated. Correlations that make electrons heavier are left out."], "values": {"plasma_frequency_eV": 3.84, "rms_fermi_velocity_1e5_m_per_s": 4.35, "resistivity_times_mean_free_path_1e-16_ohm_m2": 14.9, "lowest_plasma_frequency_eV": 2.87, "highest_plasma_frequency_eV": 4.24, "resistivity_times_mean_free_path_along_best_axis_1e-16_ohm_m2": 12.1, "resistivity_times_mean_free_path_along_worst_axis_1e-16_ohm_m2": 27.6}, "structure": {"cell": {"a": 3.292, "c": 6.207}, "sites": [["Ti", "1a", 0, 0, 0], ["Ti", "1b", 0.5, 0.5, 0.2633], ["Ag", "1a", 0, 0, 0.504], ["Au", "1b", 0.5, 0.5, 0.7711]], "relaxed_in": "r²SCAN", "starting_structure": "a calculated one from the Open Quantum Materials Database"}, "ground_state": {"method": "r²SCAN", "program": "dft", "energy_above_hull_meV_per_atom": 54, "magnetic_order": "none"}, "notes_on_the_results": {"notes": ["The plasma frequency is 4.24 eV in the ab plane and 2.87 along c, with a root mean square of 3.84. On their own k-mesh, these sums have 0.50 states per eV and atom at the Fermi level.", "The resistivity times λ is 12.1 × 10⁻¹⁶ Ω m² in the ab plane and 27.6 along c, with a harmonic mean of 14.9."]}, "run_times": {"this_property": ["r²SCAN single point with band energies, 3 runs (4 atoms, 648 k-points): from 16 s (bands at 108 k-points) to 29 s (bands at 320 k-points) on 4 vCPUs (Intel Xeon), summing to 63 s.", "BoltzTraP2, band interpolation and Boltzmann transport, 2 runs (4 atoms, 2 bands): 3 s (108 irreducible k-points) and 3 s (288 irreducible k-points) on 4 vCPUs (Intel Xeon).", "Together these used 4.6 vCPU-minutes."]}}